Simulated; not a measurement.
{"formula": "Be3P2", "space_group": "P4_2/nmc", "property": "refractive index and optical absorption", "method": {"name": "r²SCAN by independent particles, moved to HSE06's gap, without excitons, local fields, phonons or spin–orbit coupling", "program": "dft", "known_error": "In our tests on 54 crystals with direct gaps over 1.2 eV, it missed the refractive index measured below the gap by 3% on average, while Abbe numbers were about a quarter too high, and absorption near the edge was often only half the measured."}, "notes": ["The onsets share the error of HSE06's gap. In our tests on 150 semiconductors to which it gave 1 to 4 eV, HSE06 missed the measured gap by 0.3 eV on average, and was up to about 1 eV too narrow in ionic ones.", "The remaining notes are on the crystal's structure and ground state.", "The gap in r²SCAN is typically 20 to 30% too narrow, by our tests."], "caution": "Some of these results are doubtful; see the notes after them.", "values": {"refractive_index_at_long_wavelengths": 3.01, "electronic_permittivity": 9.03, "refractive_index_at_589_nm": 3.29, "refractive_index_at_589_nm_by_polarisation": {"across c": 3.3, "along c": 3.25}, "birefringence_at_long_wavelengths": 0.02, "birefringence_at_589_nm": 0.048, "abbe_number": null, "onset_of_direct_absorption_at_1_per_μm_eV": 2.57, "onset_above_band_gap_eV": 1.16, "onset_of_direct_absorption_at_10_per_μm_eV": 3.05, "direct_absorption_at_589_nm_per_μm": 0.13, "efficiency_of_an_ideal_solar_cell_0.5_μm_thick_by_direct_absorption_percent": 7.2}, "structure": {"origin_choice": 2, "cell": {"a": 7.184, "c": 10.239}, "sites": [["Be", "8g", 0.25, 0.0096, 0.1302], ["Be", "8g", 0.25, 0.5013, 0.3806], ["Be", "8g", 0.25, 0.5103, 0.8704], ["P", "4c", 0.75, 0.25, 0.5022], ["P", "4d", 0.25, 0.25, 0.4948], ["P", "8f", -0.0001, 1.0001, 0.25]], "relaxed_in": "r²SCAN", "starting_structure": "a guess, made by putting other elements into another crystal's structure, and relaxing or resizing it with learned potentials"}, "ground_state": {"method": "r²SCAN", "program": "dft", "energy_above_hull_meV_per_atom": 0, "magnetic_order": "none"}, "notes_on_the_results": {"notes": ["Every transition is moved up by 0.28 eV, which makes the least direct gap 1.41 eV, as in HSE06. That is also its band gap.", "The transition across r²SCAN's least direct gap, at Γ, is forbidden or nearly so: its Kane energy 2|p|²/m is under 0.01 eV. The first transition at that point whose mean Kane energy is 1 eV or more lies 1.28 eV higher.", "Direct absorption that is under 1 per μm, but can still matter in a thick piece, begins at the least direct gap of 1.41 eV.", "Some polarisation reaches 1 per μm at 2.54 eV, and at 2.94 eV all of them do, a spread of 0.40 eV. By axis, it is first reached at 2.54 eV across c and 2.94 eV along c.", "Up to 8 eV, the mean ε₂, smoothed by 0.1 eV, has a peak of 28 at 5.6 eV.", "Light of 589 nm lies above the direct gap, so the index there is the real part of a complex one, which we haven't tested and which can change fast with the wavelength. The mean index rises by 0.2927 from 656 to 486 nm, for an Abbe number of 7.8, which doesn't count, since the crystal absorbs at or near those wavelengths.", "Sunlight (AM1.5G) offers 32.4 mA/cm² above the band gap of 1.41 eV, of which a film 500 nm thick on a mirror, with no reflection at its front, absorbs 7.3. With only the radiative loss of a perfect absorber with that gap, a film's efficiency would be 7.2%.", "The remaining notes are on the crystal's structure and ground state.", "Learned potentials relaxed some other structures of this formula and put them higher, and DFT didn't calculate them, so one may still be lower."]}, "run_times": {"this_property": ["HSE06 single point (40 atoms, 32 k-points): 35 s on 32 vCPUs (Intel Xeon).", "r²SCAN single point with independent-particle optics (40 atoms, 36 k-points, 18-point k-mesh for the optics, 179 bands, k·p interpolation between the k-points): 88 s on 4 vCPUs (Intel Xeon).", "r²SCAN single point with independent-particle optics (40 atoms, 36 k-points, 1 k-point for the optics, 51 empty bands): 35 s on 4 vCPUs (Intel Xeon).", "Together these used 27 vCPU-minutes."]}}